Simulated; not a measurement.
{"material": "LaOs₂ on ZnO(000-1)", "family": "contacts to zinc oxide and gallium oxide", "design": {"semiconductor": "ZnO", "face": "(000-1)", "contact": "LaOs2"}, "name": "LaOs₂ on ZnO(000-1)", "semiconductor": "ZnO", "semiconductor_face": "(000-1)", "contact": "LaOs2", "contact_structure": "relaxed from COD 1537874", "contact_space_group": "Fd-3m", "spin": "none, so any magnetic order is left out", "terminating_element": null, "segregated_element": null, "method": "Periodic cells of alternating semiconductor and contact, each with two interfaces and its own orientation of the contact, which takes the strain. The learned potential PET-MAD chose each cell's endings and arrangement. Our DFT code then relaxed all but the semiconductor's middle in r²SCAN (PAW, 480 eV). A barrier joins r²SCAN's Fermi level to the bulk's HSE06 band edges through the electrostatic potential in that middle, with spin–orbit coupling in the valence edge. It is the named face's, and the interface energy is the mean of that face's and the opposite one's. The interface energy is against the bulk semiconductor and the strained contact, whose strain energy is the learned potential's, at the chemical potentials given, which are in the middle of any range that is left free, and against the pure element for any added atoms. That with no reservoir has each cell at the potentials that favour it least, of those that the two crystals allow. A relaxation has settled once its forces are under 0.12 eV/Å and the next step promises under 0.03 eV, or once they are under 0.35 eV/Å and two steps have gained under 0.03 eV.", "check_against_measurements": {"summary": "This method failed its comparison with measurements on such contacts. Against published electron barriers of 28 contacts on ZnO and β-Ga₂O₃, it was 0.57 eV off (root mean square), and 0.28 eV too low on average. The difference between two contacts was 0.75 eV off, which is worse than the 0.25 eV of predicting none, as it makes barriers vary with the metal far more than measured ones do. Compounds and interface energies are unchecked. That comparison came before the search was made to favour stoichiometric faces, and a rerun of most of its cases was still worse than predicting none. The calculated gaps of ZnO and β-Ga₂O₃ are only 2.50 and 4.19 eV, against a measured 3.35 (as quoted in Allen's thesis, University of Canterbury, 2008) and 4.88 (as quoted by Mock et al., Physical Review B 96, 245205, 2017), so hole barriers are probably too low. So these values are this method's, and aren't known to be a real contact's.", "properties": {}}, "notes": ["on this polar face the barrier is rough, as the potential's slope in the semiconductor's middle is followed in a straight line to the face", "every interface is clean and at 0 K; the search lets the outer 3 to 4 Å of each crystal mix, which for a reactive metal can take up most or all of the contact, as that may be only 11 Å thick", "the search is short and can miss the lowest arrangement, and the barriers have no image lowering or band bending", "the k-mesh is shifted to leave out the zone's centre, so states at a band's very edge aren't sampled; a negative barrier means that the Fermi level lies in the band, and its size is rough", "VASP supplied the band edges' small steps from the k-mesh to the true extrema, and the spin–orbit shift", "in choosing the cells, any more or less O than a stoichiometric face has was priced at whichever end of the semiconductor's range of chemical potentials favours it least", "the search could add or remove outer atoms, so the element that meets the contact needn't be the one that usually ends this face"], "caution": "Some of these results are doubtful; see the notes after them.", "electron_barrier_eV": -0.31, "hole_barrier_eV": 2.81, "hse06_band_gap_eV": 2.5, "interface_energy_J_per_m2": -3.33, "interface_energy_with_no_reservoir_J_per_m2": -1.83, "values_are": "means over the cells", "cells_without_a_result": 0, "barrier_standard_error_eV": 0.27, "barrier_standard_error_is": "from the 0.27 eV by which such a contact's cells usually scatter", "chemical_potentials_against_the_elements_eV": {"Zn": -1.64, "O": -1.64, "La": -0.05, "Os": -0.02}, "cells": [{"contact_face": "(111)", "contact_strains_percent": [2.7, 2.7], "area_angstrom2": 27.3, "formula": "La10O26Os12Zn23", "electron_barrier_eV": -0.31, "hole_barrier_eV": 2.81, "interface_energy_J_per_m2": -3.33, "rough_electron_barrier_at_the_opposite_face_eV": -0.3, "depth_of_the_deepest_atom_whose_bonding_differs_from_the_bulks_angstrom": 5.2, "k_mesh": [6, 6, 1], "largest_force_eV_per_angstrom": 0.488, "relaxation_settled": false, "thickest_mixed_layer_angstrom": 2.1, "contact_atoms": 22, "contact_atoms_over_3.6_angstrom_from_the_semiconductors": 14, "structure_from_the_learned_potential": {"lattice_angstrom": [[4.858, 2.805, 0.0], [-4.858, 2.805, 0.0], [-0.858, -1.695, 39.805]], "species": ["Os", "Os", "Os", "Os", "La", "La", "O", "O", "La", "O", "Zn", "O", "O", "Zn", "Zn", "Zn", "Zn", "Zn", "O", "O", "O", "Zn", "Zn", "Zn", "O", "O", "O", "Zn", "Zn", "Zn", "O", "O", "O", "Zn", "Zn", "Zn", "O", "O", "O", "Zn", "Zn", "Zn", "O", "O", "O", "Zn", "Zn", "Zn", "O", "O", "O", "Zn", "La", "O", "Zn", "O", "O", "La", "La", "Os", "Os", "Os", "La", "Os", "La", "Os", "Os", "Os", "La", "Os", "La"], "cartesian_positions_angstrom": [[1.918, 3.129, -15.282], [-0.257, 1.89, -15.257], [-2.892, 3.379, -15.238], [2.833, 4.559, -13.536], [-0.385, 4.625, -13.433], [1.312, 1.898, -12.161], [3.221, 3.315, -11.854], [-0.244, 3.353, -11.348], [-1.772, 2.164, -10.246], [-3.499, 3.652, -10.063], [1.232, 0.945, -8.109], [1.555, 2.864, -7.548], [-1.653, 2.78, -7.698], [-0.047, 4.034, -7.696], [3.426, 3.48, -7.526], [-1.645, 2.83, -5.582], [0.054, 0.012, -5.589], [1.591, 2.786, -5.466], [1.625, 0.928, -4.918], [-1.607, 0.946, -4.991], [-0.024, 3.755, -4.947], [1.619, 0.935, -2.929], [-1.619, 0.935, -2.929], [0.0, 3.74, -2.929], [-1.619, 2.805, -2.296], [0.0, 0.0, -2.296], [1.619, 2.805, -2.296], [-1.619, 2.805, -0.316], [0.0, 0.0, -0.316], [1.619, 2.805, -0.316], [1.619, 0.935, 0.316], [-1.619, 0.935, 0.316], [0.0, 3.74, 0.316], [1.619, 0.935, 2.296], [-1.619, 0.935, 2.296], [0.0, 3.74, 2.296], [-1.619, 2.805, 2.929], [0.0, 0.0, 2.929], [1.619, 2.805, 2.929], [-1.616, 2.799, 4.888], [-0.004, -0.004, 4.885], [1.62, 2.804, 4.92], [1.619, 0.917, 5.541], [-1.607, 0.939, 5.547], [-0.011, 3.745, 5.549], [-0.043, 3.789, 7.502], [-3.243, 3.65, 7.485], [-1.561, 0.958, 7.503], [1.628, 2.818, 7.959], [4.834, 2.801, 8.293], [-1.606, 2.794, 8.285], [1.541, 2.381, 9.806], [-1.36, 2.871, 10.675], [0.732, 3.96, 10.775], [0.421, 0.253, 10.319], [-0.829, 0.802, 11.862], [-2.755, 2.876, 12.507], [1.99, 3.341, 12.806], [0.488, 0.543, 14.105], [0.336, 3.301, 15.728], [2.968, 1.793, 15.787], [-2.206, 1.454, 15.869], [0.39, 0.354, 17.512], [-1.279, 3.074, 17.77], [1.953, 3.075, 18.581], [-0.536, 1.744, 20.187], [-0.543, 4.354, 20.168], [-2.783, 3.053, 20.186], [1.942, 3.058, 21.876], [0.326, 0.256, 22.045], [-1.291, 3.046, 22.969]]}, "structure_relaxed_in_r2scan": {"lattice_angstrom": [[4.858, 2.805, 0.0], [-4.858, 2.805, 0.0], [-0.36, -1.393, 40.175]], "species": ["Os", "Os", "Os", "Os", "La", "La", "O", "O", "La", "O", "Zn", "O", "O", "Zn", "Zn", "Zn", "Zn", "Zn", "O", "O", "O", "Zn", "Zn", "Zn", "O", "O", "O", "Zn", "Zn", "Zn", "O", "O", "O", "Zn", "Zn", "Zn", "O", "O", "O", "Zn", "Zn", "Zn", "O", "O", "O", "Zn", "Zn", "Zn", "O", "O", "O", "Zn", "La", "O", "Zn", "O", "O", "La", "La", "Os", "Os", "Os", "La", "Os", "La", "Os", "Os", "Os", "La", "Os", "La"], "cartesian_positions_angstrom": [[1.705, 3.272, -15.367], [-0.498, 1.998, -15.374], [-3.138, 3.493, -15.261], [2.652, 4.598, -13.623], [-0.572, 4.657, -13.616], [1.148, 1.895, -12.138], [2.99, 3.408, -11.956], [-0.695, 3.22, -11.762], [-1.94, 2.159, -10.131], [-3.556, 3.746, -10.053], [1.227, 0.86, -8.021], [1.71, 2.695, -7.462], [-1.868, 2.543, -7.635], [0.055, 3.795, -8.35], [3.547, 3.311, -7.465], [-1.615, 2.798, -5.644], [0.072, 0.005, -5.573], [1.59, 2.784, -5.479], [1.658, 0.91, -4.89], [-1.616, 0.94, -4.908], [-0.027, 3.748, -4.94], [1.619, 0.935, -2.929], [-1.619, 0.935, -2.929], [0.0, 3.74, -2.929], [-1.619, 2.805, -2.296], [0.0, 0.0, -2.296], [1.619, 2.805, -2.296], [-1.619, 2.805, -0.316], [0.0, 0.0, -0.316], [1.619, 2.805, -0.316], [1.619, 0.935, 0.316], [-1.619, 0.935, 0.316], [0.0, 3.74, 0.316], [1.619, 0.935, 2.296], [-1.619, 0.935, 2.296], [0.0, 3.74, 2.296], [-1.619, 2.805, 2.929], [0.0, 0.0, 2.929], [1.619, 2.805, 2.929], [-1.631, 2.829, 4.89], [-0.015, 0.034, 4.893], [1.614, 2.836, 4.908], [1.612, 0.956, 5.538], [-1.624, 0.97, 5.555], [-0.018, 3.771, 5.53], [-0.04, 3.815, 7.484], [-3.264, 3.76, 7.494], [-1.609, 1.004, 7.526], [1.602, 2.871, 8.056], [4.836, 2.842, 8.181], [-1.636, 2.867, 8.239], [1.429, 2.584, 9.966], [-1.52, 3.029, 10.605], [0.479, 4.117, 10.923], [0.194, 0.366, 10.198], [-1.689, 0.469, 10.836], [-2.48, 2.772, 12.737], [2.03, 3.415, 12.847], [0.982, 0.737, 14.551], [0.946, 3.79, 15.914], [3.089, 2.645, 15.99], [-1.37, 2.594, 16.142], [0.716, 0.899, 17.81], [-0.978, 3.714, 18.212], [2.225, 3.654, 18.855], [-0.314, 2.232, 20.437], [-0.278, 5.007, 20.422], [-2.556, 3.575, 20.512], [2.084, 3.548, 22.08], [0.457, 0.722, 22.41], [-1.11, 3.471, 23.226]]}}], "notes_on_the_results": {"notes": ["in cell 1 one or more of the contact's atoms have at least four O neighbours, as in their oxide, which the mixed layer's thickness can miss; the barrier is that of this reacted interface", "in cell 1 the two interfaces together hold much more O than the semiconductor's formula gives, as the search could add and remove atoms; a real contact with less O to draw on could have another barrier", "the relaxation of cell 1 stopped before it had settled, so those values aren't a fully relaxed interface's", "at electron barriers under 0.37 eV the Fermi level is inside r²SCAN's own conduction band, whose electrons may hold the barrier up", "in its cell the two crystals have mixed, so the interface isn't abrupt: the barrier there is that of the mixed layer found, and not of the contact's own crystal and face, and the interface energy includes the heat of that reaction, as far as this thin cell and short search let it go", "the search could add or remove atoms at the chemical potentials given, as if from a reservoir, and the interface energy includes what that gained; had the two crystals been their only source, with pure elements left over, the same cells would give −1.83 J/m², or less if those elements reacted in turn"]}, "run_times": ["structure search with the learned potential PET-MAD (71 atoms): 332 s on 16 vCPUs (AMD EPYC).", "r²SCAN relaxation in our DFT code (71 atoms): 653 s on 16 vCPUs (Intel Xeon).", "r²SCAN single point in our DFT code (71 atoms): 263 s on 16 vCPUs (Intel Xeon)."]}